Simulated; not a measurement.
{"formula": "ZnInBi", "space_group": "F-43m", "property": "relaxed structure and formation energy", "method": {"name": "r²SCAN+rVV10", "program": "our DFT code"}, "notes": ["A learned potential took the relaxation's first steps, and DFT finished it. No distortion of lower symmetry was looked for, except any that an order of spins or orbitals brings, so the crystal may be unstable against one.", "The hull is built from a list of measured and predicted phases of these elements, in the same method. Most of those were relaxed by a learned potential and then loosely by DFT, which in a few left the potential's cell as it was.", "Without spin–orbit coupling, which lowers free atoms of Tl, Pb, Bi and Po, the cohesive energy is too high.", "The formation energy is relative to hcp Zn, fcc In and rhombohedral Bi.", "Our list of phases has no other structure of this formula, so none was compared."], "caution": "Some of these results are doubtful; see the notes after them.", "structure": {"cell": {"a": 6.797}, "sites": [["Zn", "4a", 0, 0, 0], ["In", "4c", 0.25, 0.25, 0.25], ["Bi", "4d", 0.75, 0.75, 0.75]], "relaxed_in": "r²SCAN+rVV10", "before_relaxation": {"source": "a calculated one from the Alexandria database", "space_group": "F-43m", "cell": {"a": 6.906}, "sites": [["Zn", "4a", 0, 0, 0], ["In", "4c", 0.25, 0.25, 0.25], ["Bi", "4d", 0.75, 0.75, 0.75]]}}, "values": {"formation_energy_eV_per_atom": 0.084, "energy_above_hull_meV_per_atom": 110, "cohesive_energy_eV_per_atom": 2.21, "band_gap_eV": 0.0, "states_at_fermi_level_per_eV_per_atom": null, "unenhanced_sommerfeld_coefficient_mJ_per_K2_per_mol_of_atoms": null, "density_g_per_cm3": 8.23, "volume_Å3_per_atom": 26.17, "magnetic_order": "none", "formation_energy_with_spin_orbit_eV_per_atom": 0.099, "band_gap_with_spin_orbit_eV": 0.0, "states_at_fermi_level_with_spin_orbit_per_eV_per_atom": null, "dimensions_of_bonding": 3, "is_polar": false, "nearest_neighbours_Å": {"Zn–Bi": 2.94, "Zn–In": 2.94}, "neighbours": {"Zn": "4 In at 2.94 Å and 4 Bi at 2.94 Å", "In": "4 Zn at 2.94 Å and 6 Bi at 3.40 Å", "Bi": "4 Zn at 2.94 Å and 6 In at 3.40 Å"}, "lowest_mixture_of_other_formulas": [{"formula": "InBi", "space_group": "F-43m", "share_of_atoms": 0.667, "formation_energy_eV_per_atom": -0.04, "structure_is_from": "the Materials Project"}, {"formula": "Zn", "share_of_atoms": 0.333}], "energy_above_that_mixture_meV_per_atom": 110}, "notes_on_the_results": {"notes": ["The values with spin–orbit coupling rest on a further run, with no atom moved. All the others leave it out. In our tests on six compounds, our DFT code and VASP differed by 0.01 eV per atom on average in the coupling's effect on the formation energy. The states vary steeply with energy near the Fermi level, so their average can be far from the density at that level itself.", "The InBi in the mixture lies 13 meV per atom below a measured form, which is in space group P4/nmm (COD 9008957).", "No lower state came from starting with parallel spins.", "It has no gap, as the valence and conduction bands overlap, by at least 0.18 eV.", "With spin–orbit coupling it has no gap, as the valence and conduction bands touch. Without it there is none, as they overlap by at least 0.18 eV.", "Its bands, in r²SCAN+rVV10, touch or overlap only slightly, and that functional can close a real gap.", "No value is given for the states at the Fermi level or the Sommerfeld coefficient, since the k-mesh may be too coarse for them."], "on_the_method": {"known_error": "On compounds with a large volume per atom in our tests, it missed measured formation enthalpies by 0.06 eV per atom and volumes by 1.7% on average. Its competing phases and elements may have used any of our builds. Put on one zero, their energies agreed within 0.13 meV per atom in nine of ten, but about one magnetic run in fifty ended in another state."}}, "run_times": {"relaxation_and_ground_state": ["The learned potential PET-MAD, first guess at the structure, which DFT may not use (3 atoms): 12 s on 4 vCPUs (AMD EPYC).", "Our DFT code, r²SCAN+rVV10 single point, 5 runs (3 atoms): from 5 s (5×5×5 k-mesh, spin-polarised) to 9 s (432 k-points, spin-polarised, light settings) on 4 vCPUs (AMD EPYC), summing to 31 s.", "Our DFT code, r²SCAN+rVV10 relaxation, 2 runs (3 atoms, 4 steps): 8 s (6×6×6 k-mesh) and 13 s (14×14×14 k-mesh) on 4 vCPUs (AMD EPYC).", "Our DFT code, r²SCAN+rVV10 single point with band energies, 4 runs (3 atoms, 8×8×8 k-mesh): from 8 s (bands at 300 k-points) to 10 s (bands at 45 k-points) on 4 vCPUs (AMD EPYC), summing to 36 s.", "Our DFT code, r²SCAN+rVV10 single point with density of states (3 atoms, 12×12×12 k-mesh): 17 s on 4 vCPUs (AMD EPYC).", "Our DFT code, r²SCAN+rVV10+SOC single point with density of states (3 atoms, 12×12×12 k-mesh): 14 s on 16 vCPUs (AMD EPYC).", "Our DFT code, r²SCAN+rVV10+SOC single point with band energies (3 atoms, 12×12×12 k-mesh, bands at 11 k-points): 5 s on 16 vCPUs (AMD EPYC).", "Together these used 13 vCPU-minutes."]}}